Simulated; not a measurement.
{"series": "Ions by the loss of H from GeHFₙ, in the gas", "what_changes": "the number of F ligands, n", "about": "These values are gathered from the members' own records, and the series may have further members that aren't given here. A pair of members is compared in the methods that have both. The methods disagree on it if two put it in opposite orders, each by more than any stated margin, and it's otherwise too close to tell if one is within that margin. Signs are counted likewise. A percentage is null where the mean size is within the margin. Agreement between methods doesn't show that they're right.", "quantities": [{"quantity": "the threshold at 0 K of dissociative attachment, with the electron on what is lost, in eV", "methods_and_checks": ["A threshold is the least energy that an electron has to bring for the parts at rest, with no barrier or resonance calculated, and a negative one means that the step gives out energy. Single points in PySCF, in a triple-zeta basis with diffuse functions (quadruple zeta for CCSD(T)), on ωB97X-D3(BJ) structures, with a shared spin–orbit shift and, unless the value is vertical, zero-point energy. A member may never have been made. Each ion has the lowest form that any start reached. Other isomers weren't searched for, and may lie lower. Thresholds of attachment aren't checked against measurements."], "members": [{"member": "e⁻ + GeH → Ge + H⁻", "note": "One determinant may give only part of the spin–orbit lowering of the free Ge, so thresholds that produce it may be too high.", "ωB97M-V": 2.04, "PBE0-D3(BJ)": 2.15, "r²SCAN-D4": 2.13, "B2GP-PLYP-D3(BJ)": 2.23, "CCSD(T)": 2.07}, {"member": "e⁻ + GeHF → GeF + H⁻", "ωB97M-V": 2.04, "PBE0-D3(BJ)": 2.13, "r²SCAN-D4": 2.08, "B2GP-PLYP-D3(BJ)": 2.23, "CCSD(T)": 2.12}, {"member": "e⁻ + GeHF2 → GeF2 + H⁻", "ωB97M-V": 0.17, "PBE0-D3(BJ)": 0.45, "r²SCAN-D4": 0.47, "B2GP-PLYP-D3(BJ)": 0.46, "CCSD(T)": 0.28}, {"member": "e⁻ + GeHF3 → GeF3 + H⁻", "ωB97M-V": 2.8, "PBE0-D3(BJ)": 2.89, "r²SCAN-D4": 2.78, "B2GP-PLYP-D3(BJ)": 3.07, "CCSD(T)": 3.0}], "agreement": {"margin": 0.05, "all methods": {"on_each_member's_sign": {"agree": 4, "disagree": 0}, "on_each_pair's_order": {"agree": 5, "disagree": 0, "too_close_to_tell": 1}}, "PBE0-D3(BJ) against ωB97M-V": {"on_each_member's_sign": {"agree": 4, "disagree": 0}, "on_each_pair's_order": {"agree": 5, "disagree": 0, "too_close_to_tell": 1}, "mean_difference": 0.143, "mean_absolute_difference_as_percent_of_the_mean_size": 8.1, "mean_absolute_difference_in_changes_between_members_as_percent_of_their_mean_size": 7.5}, "r²SCAN-D4 against ωB97M-V": {"on_each_member's_sign": {"agree": 4, "disagree": 0}, "on_each_pair's_order": {"agree": 5, "disagree": 0, "too_close_to_tell": 1}, "mean_difference": 0.102, "mean_absolute_difference_as_percent_of_the_mean_size": 6.4, "mean_absolute_difference_in_changes_between_members_as_percent_of_their_mean_size": 12.8}, "B2GP-PLYP-D3(BJ) against ωB97M-V": {"on_each_member's_sign": {"agree": 4, "disagree": 0}, "on_each_pair's_order": {"agree": 5, "disagree": 0, "too_close_to_tell": 1}, "mean_difference": 0.235, "mean_absolute_difference_as_percent_of_the_mean_size": 13.3, "mean_absolute_difference_in_changes_between_members_as_percent_of_their_mean_size": 4.8}, "CCSD(T) against ωB97M-V": {"on_each_member's_sign": {"agree": 4, "disagree": 0}, "on_each_pair's_order": {"agree": 5, "disagree": 0, "too_close_to_tell": 1}, "mean_difference": 0.105, "mean_absolute_difference_as_percent_of_the_mean_size": 6.0, "mean_absolute_difference_in_changes_between_members_as_percent_of_their_mean_size": 6.8}}}, {"quantity": "the threshold at 0 K of dissociative ionisation, in eV", "methods_and_checks": ["A threshold is the least energy that an electron has to bring for the parts at rest, with no barrier or resonance calculated, and a negative one means that the step gives out energy. Single points in PySCF, in a triple-zeta basis with diffuse functions (quadruple zeta for CCSD(T)), on ωB97X-D3(BJ) structures, with a shared spin–orbit shift and, unless the value is vertical, zero-point energy. A member may never have been made. Each ion has the lowest form that any start reached. Other isomers weren't searched for, and may lie lower. The check that follows covers only the members that are marked as within it. On 16 measured thresholds of dissociative ionisation (of halomethanes, three hydrides and three carbonyls), ωB97M-V is off by a mean of 0.25 eV (2.1%), which passes the limit of 3% that was set beforehand, as do its trends."], "members": [{"member": "e⁻ + GeH → Ge⁺ + H + 2 e⁻", "ωB97M-V": 10.46, "PBE0-D3(BJ)": 10.56, "r²SCAN-D4": 10.76, "B2GP-PLYP-D3(BJ)": 10.45, "CCSD(T)": 10.59}, {"member": "e⁻ + GeHF → GeF⁺ + H + 2 e⁻", "ωB97M-V": 10.23, "PBE0-D3(BJ)": 10.28, "r²SCAN-D4": 10.39, "B2GP-PLYP-D3(BJ)": 10.21, "CCSD(T)": 10.34}, {"member": "e⁻ + GeHF2 → GeF2⁺ + H + 2 e⁻", "ωB97M-V": 12.47, "PBE0-D3(BJ)": 12.46, "r²SCAN-D4": 12.52, "B2GP-PLYP-D3(BJ)": 12.47, "CCSD(T)": 12.59}, {"member": "e⁻ + GeHF3 → GeF3⁺ + H + 2 e⁻", "ωB97M-V": 13.69, "PBE0-D3(BJ)": 13.62, "r²SCAN-D4": 13.66, "B2GP-PLYP-D3(BJ)": 13.66, "CCSD(T)": 13.75}], "agreement": {"margin": 0.05, "all methods": {"on_each_member's_sign": {"agree": 4, "disagree": 0}, "on_each_pair's_order": {"agree": 6, "disagree": 0}}, "PBE0-D3(BJ) against ωB97M-V": {"on_each_member's_sign": {"agree": 4, "disagree": 0}, "on_each_pair's_order": {"agree": 6, "disagree": 0}, "mean_difference": 0.0175, "mean_absolute_difference_as_percent_of_the_mean_size": 0.5, "mean_absolute_difference_in_changes_between_members_as_percent_of_their_mean_size": 4.6}, "r²SCAN-D4 against ωB97M-V": {"on_each_member's_sign": {"agree": 4, "disagree": 0}, "on_each_pair's_order": {"agree": 6, "disagree": 0}, "mean_difference": 0.12, "mean_absolute_difference_as_percent_of_the_mean_size": 1.2, "mean_absolute_difference_in_changes_between_members_as_percent_of_their_mean_size": 8.9}, "B2GP-PLYP-D3(BJ) against ωB97M-V": {"on_each_member's_sign": {"agree": 4, "disagree": 0}, "on_each_pair's_order": {"agree": 6, "disagree": 0}, "mean_difference": -0.015, "mean_absolute_difference_as_percent_of_the_mean_size": 0.1, "mean_absolute_difference_in_changes_between_members_as_percent_of_their_mean_size": 0.8}, "CCSD(T) against ωB97M-V": {"on_each_member's_sign": {"agree": 4, "disagree": 0}, "on_each_pair's_order": {"agree": 6, "disagree": 0}, "mean_difference": 0.105, "mean_absolute_difference_as_percent_of_the_mean_size": 0.9, "mean_absolute_difference_in_changes_between_members_as_percent_of_their_mean_size": 1.8}}}, {"quantity": "the threshold at 0 K of dissociative attachment, with the electron on what remains, in eV", "methods_and_checks": ["A threshold is the least energy that an electron has to bring for the parts at rest, with no barrier or resonance calculated, and a negative one means that the step gives out energy. Single points in PySCF, in a triple-zeta basis with diffuse functions (quadruple zeta for CCSD(T)), on ωB97X-D3(BJ) structures, with a shared spin–orbit shift and, unless the value is vertical, zero-point energy. A member may never have been made. Each ion has the lowest form that any start reached. Other isomers weren't searched for, and may lie lower. Thresholds of attachment aren't checked against measurements."], "members": [{"member": "e⁻ + GeH → Ge⁻ + H", "ωB97M-V": 1.65, "PBE0-D3(BJ)": 1.42, "r²SCAN-D4": 1.37, "B2GP-PLYP-D3(BJ)": 1.58, "CCSD(T)": 1.52}, {"member": "e⁻ + GeHF → GeF⁻ + H", "ωB97M-V": 1.9, "PBE0-D3(BJ)": 1.67, "r²SCAN-D4": 1.63, "B2GP-PLYP-D3(BJ)": 1.82, "CCSD(T)": 1.87}, {"member": "e⁻ + GeHF2 → GeF2⁻ + H", "ωB97M-V": 0.22, "PBE0-D3(BJ)": 0.21, "r²SCAN-D4": 0.29, "B2GP-PLYP-D3(BJ)": 0.24, "CCSD(T)": 0.29}, {"member": "e⁻ + GeHF3 → GeF3⁻ + H", "ωB97M-V": -0.24, "PBE0-D3(BJ)": -0.19, "r²SCAN-D4": -0.15, "B2GP-PLYP-D3(BJ)": -0.15, "CCSD(T)": -0.04}], "agreement": {"margin": 0.05, "all methods": {"on_each_member's_sign": {"agree": 3, "disagree": 0, "too_close_to_tell": 1}, "on_each_pair's_order": {"agree": 6, "disagree": 0}}, "PBE0-D3(BJ) against ωB97M-V": {"on_each_member's_sign": {"agree": 4, "disagree": 0}, "on_each_pair's_order": {"agree": 6, "disagree": 0}, "mean_difference": -0.105, "mean_absolute_difference_as_percent_of_the_mean_size": 13.0, "mean_absolute_difference_in_changes_between_members_as_percent_of_their_mean_size": 13.5}, "r²SCAN-D4 against ωB97M-V": {"on_each_member's_sign": {"agree": 4, "disagree": 0}, "on_each_pair's_order": {"agree": 6, "disagree": 0}, "mean_difference": -0.0975, "mean_absolute_difference_as_percent_of_the_mean_size": 17.7, "mean_absolute_difference_in_changes_between_members_as_percent_of_their_mean_size": 18.5}, "B2GP-PLYP-D3(BJ) against ωB97M-V": {"on_each_member's_sign": {"agree": 4, "disagree": 0}, "on_each_pair's_order": {"agree": 6, "disagree": 0}, "mean_difference": -0.01, "mean_absolute_difference_as_percent_of_the_mean_size": 6.5, "mean_absolute_difference_in_changes_between_members_as_percent_of_their_mean_size": 7.6}, "CCSD(T) against ωB97M-V": {"on_each_member's_sign": {"agree": 3, "disagree": 0, "too_close_to_tell": 1}, "on_each_pair's_order": {"agree": 6, "disagree": 0}, "mean_difference": 0.0275, "mean_absolute_difference_as_percent_of_the_mean_size": 10.7, "mean_absolute_difference_in_changes_between_members_as_percent_of_their_mean_size": 13.9}}}]}